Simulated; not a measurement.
{"formula": "YbHgSn", "space_group": "P6_3mc", "property": "vacancy", "of": {"defect": "Hg vacancy", "charge": 0}, "method": {"name": "r²SCAN supercell, relaxed in a fixed cell", "program": "dft", "known_error": "In 25 pure metals the vacancy's energy was 0.3 eV from the measured one on average and up to 1.1 eV off; no alloy or metallic compound was checked, and of magnetic compounds only two oxides, whose O vacancies were 0.3 and 0.9 eV too high."}, "notes": ["It is in a supercell of 48 atoms that repeats every 9.7 Å.", "Without a U, a semilocal functional misjudges the 4f shell of Yb. So a vacancy that changes the number of 4f electrons may be 1 eV or more off, and in an oxide one that adds to them is probably too cheap.", "In the compound the chemical potential of Hg is at most its element's, and wherever it is lower, the vacancy costs less by as much.", "The values leave out spin–orbit coupling.", "The remaining notes are on the crystal's structure and ground state.", "r²SCAN binds trivalent Yb too weakly, by about 0.6 eV for each Yb atom beyond its usual error, and divalent YbCl₂ by 0.4, in our tests against measurement. It also puts Yb's filled 4f levels too high, which narrows the gap of a compound of divalent Yb or closes it."], "caution": "Some of these results are doubtful; see the notes after them.", "structure": {"cell": {"a": 4.826, "c": 7.649}, "sites": [["Yb", "2a", 0, 0, 0], ["Hg", "2b", "1/3", "2/3", 0.1843], ["Sn", "2b", "1/3", "2/3", 0.7825]], "relaxed_in": "r²SCAN", "starting_structure": "a calculated one from the Materials Project"}, "values": {"formation_energy_with_its_atom_put_in_its_element_eV": 0.46, "the_same_with_no_atom_moved_eV": 0.91, "element_as": "solid Hg (space group R-3m)", "change_of_net_moment_muB": 0.0}, "ground_state": {"method": "r²SCAN", "program": "dft", "energy_above_hull_meV_per_atom": 0, "magnetic_order": "none"}, "notes_on_the_results": {"notes": ["The energy with no atom moved is rough, since it adds the gain by relaxing as found on the relaxation's coarser k-points.", "Relaxing moves the nearest atoms: 4 Sn by 0.03 to 0.22 Å inwards; 3 Yb by 0.19 Å inwards.", "The final run's finer k-points lowered the vacancy's energy by 0.10 eV, which is included. A learned potential (PET-OMat) finds the crystal itself ready to distort, which may be its own error, so DFT started from the undistorted crystal. Other minima weren't looked for, and one may be lower.", "The remaining notes are on the crystal's structure and ground state.", "Learned potentials relaxed some other structures of this formula and put them higher, and DFT didn't calculate them, so one may still be lower.", "Spin–orbit coupling takes the ground state's density of states at the Fermi level from 0.23 to 0.44 per eV per atom."]}, "run_times": {"this_property": ["The learned potential PET-OMat, relaxations of a supercell with a vacancy (47 atoms, 1 defect position): 76 s on 16 vCPUs (Intel Xeon).", "r²SCAN relaxation in a fixed cell, 2 runs (18 k-points): 48 s (48 atoms, 4 steps) and 50 s (47 atoms, 6 steps) on 16 vCPUs.", "r²SCAN single point, 4 runs (47 atoms): from 27 s (18 k-points) to 2.9 min (18 k-points, spin-polarised) on 16 vCPUs (AMD EPYC), summing to 7.1 min.", "r²SCAN single point, 2 runs (6 atoms): 9 s (144 k-points) and 22 s (1,152 k-points) on 4 vCPUs (AMD EPYC).", "Together these used 2.7 vCPU-hours.", "Its runs, timed or not, include those on the perfect crystal, but not any shared ones behind its element's energy."]}}